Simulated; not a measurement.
{"formula": "MnFeRu4Ga2", "space_group": "P4/mmm", "property": "relaxed structure and formation energy", "method": {"name": "r²SCAN", "program": "dft", "known_error": "On magnetic metals in our tests, it missed measured formation enthalpies by 0.08 eV per atom and volumes by 2% on average. Its competing phases and elements may have used any of our builds. Put on one zero, their energies agreed within 0.13 meV per atom in nine of ten, but about one magnetic run in fifty ended in another state."}, "notes": ["A learned potential took the relaxation's first steps, and DFT finished it. No distortion of lower symmetry was looked for, except any that an order of spins or orbitals brings, so the crystal may be unstable against one.", "The hull is built from a list of measured and predicted phases of these elements, in the same method. Most of those were relaxed by a learned potential and then loosely by DFT, which in a few left the potential's cell as it was.", "In our tests the cohesive energies of 22 transition metals missed by 0.4 eV per atom on average, and a compound carries its elements' errors in proportion.", "The states at the Fermi level are averaged over about 0.1 eV.", "A label such as Ga1 counts that element's sites, in the structure's order.", "Our list of phases has no other structure of this formula, so none was compared.", "r²SCAN puts the magnetic metals Cr, Fe and Co too low in energy beside many of their compounds, so one that has been made can seem unstable, most of all where that element is among its competing phases. In our tests, the formation energies of CoSb, Co₂P, Zr₂Co, HfCo₂, FeGe, FeSi and Cr₃Si lay about 0.1 to 0.2 eV per atom above measured ones, but those of Pt's alloys with Cr or Fe (CrPt₃, FePt, FePt₃ and Fe₃Pt) lay about as far below.", "r²SCAN can give a metal moments that are too large, or that the real one lacks, and can choose the wrong order."], "values": {"formation_energy_eV_per_atom": -0.281, "energy_above_hull_meV_per_atom": 1, "cohesive_energy_eV_per_atom": 5.13, "band_gap_eV": 0.0, "states_at_fermi_level_per_eV_per_atom": 0.54, "unenhanced_sommerfeld_coefficient_mJ_per_K2_per_mol_of_atoms": 1.28, "density_g_per_cm3": 10.29, "volume_Å3_per_atom": 13.21, "magnetic_order": "antiferromagnetic", "kind_of_order_is_decided_in_this_method": true, "net_moment_μB_per_formula_unit": 0.0, "dimensions_of_bonding": 3, "is_polar": false, "nearest_neighbours_Å": {"Fe–Ru": 2.58, "Mn–Ru": 2.58, "Ru–Ga": 2.58}, "neighbours": {"Mn": "8 Ru at 2.58 Å and 6 Ga at 2.98 Å", "Fe": "8 Ru at 2.58 Å and 6 Ga at 2.98 Å", "Ru": "2 Fe at 2.58 Å, 4 Ga at 2.58 Å, 2 Mn at 2.58 Å and 6 Ru (1 at 2.97 and 5 at 2.98 Å)", "Ga1": "8 Ru at 2.58 Å, 2 Mn at 2.98 Å and 4 Fe at 2.98 Å", "Ga2": "8 Ru at 2.58 Å, 2 Fe at 2.98 Å and 4 Mn at 2.98 Å"}, "lowest_mixture_of_other_formulas": [{"formula": "Ru2FeGa", "space_group": "Fm-3m", "share_of_atoms": 0.5, "formation_energy_eV_per_atom": -0.226, "structure_is_from": "the Materials Project"}, {"formula": "Ru2MnGa", "space_group": "Fm-3m", "share_of_atoms": 0.5, "formation_energy_eV_per_atom": -0.337, "structure_is_from": "the Materials Project"}], "energy_above_that_mixture_meV_per_atom": 1}, "structure": {"cell": {"a": 4.213, "c": 5.953}, "sites": [["Mn", "1a", 0, 0, 0], ["Fe", "1d", 0.5, 0.5, 0.5], ["Ru", "4i", 0, 0.5, 0.2503], ["Ga", "1b", 0, 0, 0.5], ["Ga", "1c", 0.5, 0.5, 0]], "relaxed_in": "r²SCAN", "before_relaxation": {"source": "a calculated one from the Open Quantum Materials Database", "space_group": "P4/mmm", "cell": {"a": 4.233, "c": 5.989}, "sites": [["Mn", "1a", 0, 0, 0], ["Fe", "1d", 0.5, 0.5, 0.5], ["Ru", "4i", 0, 0.5, 0.2502], ["Ga", "1b", 0, 0, 0.5], ["Ga", "1c", 0.5, 0.5, 0]]}}, "notes_on_the_results": {"notes": ["The formation energy is relative to antiferromagnetic δ-Mn (lower in r²SCAN than its usual form), ferromagnetic bcc Fe, hcp Ru and α-Ga."]}, "run_times": {"relaxation_and_ground_state": ["The learned potential PET-OMat, first guess at the structure, which DFT may not use (8 atoms): 12 s on 4 vCPUs (Intel Xeon).", "r²SCAN single point, 9 runs: from 10 s (8 atoms, 96 k-points, spin-polarised) to 43 s (16 atoms, 200 k-points, spin-polarised, light settings) on 4 vCPUs (AMD EPYC), summing to 2.9 min.", "r²SCAN single point, 9 runs (spin-polarised): from 11 s (16 atoms, 200 k-points, light settings) to 32 s (32 atoms, 128 k-points, light settings) on 16 vCPUs (AMD EPYC), summing to 2.9 min.", "r²SCAN relaxation, 2 runs (spin-polarised, 4 steps): 12 s (8 atoms, 392 k-points) and 37 s (16 atoms, 432 k-points) on 16 vCPUs (AMD EPYC).", "r²SCAN single point with band energies (16 atoms, 432 k-points, bands at 299 k-points, spin-polarised): 63 s on 16 vCPUs (AMD EPYC).", "Together these used 89 vCPU-minutes."]}}